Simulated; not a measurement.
{"formula": "NaTlNiF6", "space_group": "P-31c", "property": "electric field gradients and quadrupole couplings", "method": {"name": "r²SCAN+U (U = 2.4 eV on Ni)", "program": "our DFT code", "known_error": "In our tests on 74 crystals, none a known magnet or with a U, 83 quadrupole couplings lay typically 10% from the measured ones, but small ones can be far off, and in four salts with nearly degenerate d orbitals Fe's Mössbauer splittings were mostly 1.6 to 3 times too large."}, "notes": ["The gradients are for atoms at rest. Vzz is the tensor's principal value of largest size. A coupling is the size of eQVzz/h, for the isotope's tabulated quadrupole moment Q (Stone, IAEA, INDC(NDS)-0833, 2021).", "Spin–orbit coupling is left out, which can move the gradients at and beside Tl. In our tests it moved some heavy elements' by next to nothing, and Bi's in Bi₂Se₃ by over half.", "The gradient at Ni is less sure than the known error says. In our repeats of gradients over 0.3 × 10²¹ V/m² that passed our other checks, our DFT code's and VASP's sizes differed by over a quarter at 17 of 48 sites of Ni and 12 of 44 of Ir, against 4% of all others.", "We haven't compared a gradient at Tl with measurement, so the known error doesn't cover it.", "The gradients are those of the magnetic state, whose order, uneven filling of the orbitals or slight distortion can give a site a gradient or an asymmetry that the structure's symmetry forbids. Where it makes a site's atoms differ, the largest is given. An NQR line leaves out the hyperfine field of that order, which would split it.", "The remaining notes are on the crystal's structure and ground state.", "In our tests on five chlorides and bromides, the gap in r²SCAN with a U was up to 1.5 eV too narrow. We have tested no fluoride, whose gap may be several eV too narrow.", "r²SCAN+U can choose the wrong magnetic order, or give one to a crystal that really has none."], "caution": "Some of these results are doubtful; see the notes after them.", "values": {"sites": {"Na": {"Vzz_1e21_V_per_m2": 0.27, "asymmetry": 0.0, "Vzz_axis": "along c", "isotope": "23Na", "quadrupole_coupling_size_MHz": 0.673, "highest_NQR_line_MHz": 0.336}, "Tl": {"Vzz_1e21_V_per_m2": 15.4, "asymmetry": 0.0}, "Ni": {"Vzz_1e21_V_per_m2": 0.064, "asymmetry": 0.0, "isotope": "61Ni", "quadrupole_coupling_size_MHz": 0.25, "highest_NQR_line_MHz": 0.125}, "F": {"Vzz_1e21_V_per_m2": -8.7, "asymmetry": 0.82}}}, "structure": {"cell": {"a": 5.538, "c": 9.329}, "sites": [["Na", "2b", 0, 0, 0], ["Tl", "2c", "1/3", "2/3", 0.25], ["Ni", "2d", "2/3", "1/3", 0.25], ["F", "12i", 0.0237, 0.3647, 0.6342]], "relaxed_in": "r²SCAN+U (U = 2.4 eV on Ni)", "starting_structure": "a calculated one from the Alexandria database"}, "ground_state": {"method": "r²SCAN+U", "program": "our DFT code", "energy_above_hull_meV_per_atom": 32, "magnetic_order": "ferromagnetic", "kind_of_order_is_decided_in_this_method": false}, "notes_on_the_results": {"notes": ["Where the asymmetry is near 1, Vzz's sign and axis say little.", "The remaining notes are on the crystal's structure and ground state.", "The magnetic order is undecided, since the lowest states are too close to rank with confidence."]}, "run_times": {"this_property": ["Our DFT code, r²SCAN+U single point with electric field gradients (18 atoms, 196 k-points, spin-polarised): 18 s on 16 vCPUs (Intel Xeon)."]}}